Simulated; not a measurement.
{"formula": "K4InO3", "space_group": "P-1", "property": "refractive index and optical absorption", "method": {"name": "r²SCAN by independent particles, moved to HSE06's gap, without excitons, local fields, phonons or spin–orbit coupling", "program": "dft", "known_error": "In our tests on 54 crystals with direct gaps over 1.2 eV, it missed the refractive index measured below the gap by 3% on average, while Abbe numbers were about a quarter too high, and absorption near the edge was often only half the measured."}, "notes": ["The onsets share the error of HSE06's gap. In our tests on 31 oxides and halides of Zn, Cd, Ga, In, Ge, Sn or Sb, HSE06's gap was nearly always narrower than the measured one, by 0.55 eV on average.", "Coordinates of k are in the reciprocal axes of the conventional cell.", "The remaining notes are on the crystal's structure and ground state.", "The gap of an oxide of Zn, Cd, In or tetravalent Sn in r²SCAN is often half the real one."], "structure": {"cell": {"a": 6.759, "b": 6.973, "c": 8.93, "alpha": 69.06, "beta": 82.29, "gamma": 60.71}, "sites": [["K", "2i", 0.0947, 0.4087, 0.1934], ["K", "2i", 0.2507, 0.9935, 0.0082], ["K", "2i", 0.2888, 0.1235, 0.6199], ["K", "2i", 0.2871, 0.7363, 0.4134], ["In", "2i", 0.3909, 0.5787, 0.8372], ["O", "2i", 0.0677, 0.8781, 0.7925], ["O", "2i", 0.3518, 0.3149, 0.8039], ["O", "2i", 0.4259, 0.3293, 0.3597]], "relaxed_in": "r²SCAN", "starting_structure": "a guess, made by putting other elements into another crystal's structure, and relaxing or resizing it with learned potentials"}, "values": {"refractive_index_at_long_wavelengths": 1.83, "electronic_permittivity": 3.34, "refractive_index_at_589_nm": 1.94, "refractive_index_at_589_nm_by_polarisation": {"at 12° from b": 1.88, "at 42° from a": 1.89, "at 27° from c": 2.06}, "birefringence_at_long_wavelengths": 0.102, "birefringence_at_589_nm": 0.187, "abbe_number": null, "onset_of_direct_absorption_at_1_per_μm_eV": 2.73, "onset_above_band_gap_eV": 0.09, "onset_of_direct_absorption_at_10_per_μm_eV": 3.15, "direct_absorption_at_589_nm_per_μm": 0, "efficiency_of_an_ideal_solar_cell_0.5_μm_thick_by_direct_absorption_percent": 7.8}, "ground_state": {"method": "r²SCAN", "program": "dft", "energy_above_hull_meV_per_atom": 5, "magnetic_order": "none"}, "notes_on_the_results": {"notes": ["Every transition is moved up by 0.59 eV, which makes the least direct gap 2.73 eV, as in HSE06. The band gap in HSE06 is 2.64 eV, and without phonons nothing is absorbed between the two.", "The transition across r²SCAN's least direct gap, at the zone-boundary point k = (0, 0, 0.5), is allowed: its Kane energy 2|p|²/m is 1.39 eV, as a mean over polarisations.", "Some polarisation reaches 1 per μm at 2.73 eV, and at 3.09 eV all of them do, a spread of 0.37 eV. The first polarisation lies at 18° from c and the last at 36° from b, 88° apart.", "Up to 10 eV, the mean ε₂, smoothed by 0.1 eV, has peaks of 2.2 at 3.3 eV, 3.0 at 4.1 eV, 2.6 at 6.4 eV and 2.0 at 7.5 eV.", "The mean index rises by 0.1416 from 656 to 486 nm, for an Abbe number of 6.7, which doesn't count, since the crystal absorbs at or near those wavelengths.", "Sunlight (AM1.5G) offers 4.6 mA/cm² above the band gap of 2.64 eV, of which a film 500 nm thick on a mirror, with no reflection at its front, absorbs 3.6 by direct transitions. With only the radiative loss of a perfect absorber with that gap, a film's efficiency would be 7.8%."]}, "run_times": {"this_property": ["HSE06 single point (16 atoms, 32 k-points): 20 s on 16 vCPUs (Intel Xeon).", "r²SCAN single point with independent-particle optics (16 atoms, 48 k-points, 132 bands, k·p interpolation between the k-points): 2.5 min on 4 vCPUs (Intel Xeon).", "r²SCAN single point with independent-particle optics (16 atoms, 48 k-points, 1 k-point for the optics, 27 empty bands): 47 s on 4 vCPUs (Intel Xeon).", "Together these used 19 vCPU-minutes."]}}